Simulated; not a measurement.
{"series": "Ions by the loss of NiPr2 from MH3(NiPr2), in the gas", "what_changes": "the central atom, M", "about": "These values are gathered from the members' own records, and the series may have further members that aren't given here. A pair of members is compared in the methods that have both. The methods disagree on it if two put it in opposite orders, each by more than any stated margin, and it's otherwise too close to tell if one is within that margin. Signs are counted likewise. A percentage is null where the mean size is within the margin. Agreement between methods doesn't show that they're right.", "quantities": [{"quantity": "the threshold at 0 K of dissociative attachment, with the electron on what is lost, in eV", "methods_and_checks": ["A threshold is the least energy that an electron has to bring for the parts at rest, with no barrier or resonance calculated, and a negative one means that the step gives out energy. Single points in PySCF, in a triple-zeta basis with diffuse functions (quadruple zeta for CCSD(T)), on ωB97X-D3(BJ) structures, with a shared spin–orbit shift and, unless the value is vertical, zero-point energy. A member may never have been made. Each ion has the lowest form that any start reached. Other isomers weren't searched for, and may lie lower. Thresholds of attachment aren't checked against measurements."], "members": [{"member": "e⁻ + SiH3(NiPr2) → SiH3 + NiPr2⁻", "ωB97M-V": 3.05, "PBE0-D3(BJ)": 2.91, "r²SCAN-D4": 2.71, "B2GP-PLYP-D3(BJ)": 2.99, "CCSD(T)": 2.94}, {"member": "e⁻ + GeH3(NiPr2) → GeH3 + NiPr2⁻", "ωB97M-V": 2.18, "PBE0-D3(BJ)": 2.16, "r²SCAN-D4": 1.96, "B2GP-PLYP-D3(BJ)": 2.26}, {"member": "e⁻ + SnH3(NiPr2) → SnH3 + NiPr2⁻", "ωB97M-V": 1.76, "PBE0-D3(BJ)": 1.72, "r²SCAN-D4": 1.53, "B2GP-PLYP-D3(BJ)": 1.83}], "agreement": {"margin": 0.05, "all methods": {"on_each_member's_sign": {"agree": 3, "disagree": 0}, "on_each_pair's_order": {"agree": 3, "disagree": 0}}, "PBE0-D3(BJ) against ωB97M-V": {"on_each_member's_sign": {"agree": 3, "disagree": 0}, "on_each_pair's_order": {"agree": 3, "disagree": 0}, "mean_difference": -0.0667, "mean_absolute_difference_as_percent_of_the_mean_size": 2.9, "mean_absolute_difference_in_changes_between_members_as_percent_of_their_mean_size": 9.3}, "r²SCAN-D4 against ωB97M-V": {"on_each_member's_sign": {"agree": 3, "disagree": 0}, "on_each_pair's_order": {"agree": 3, "disagree": 0}, "mean_difference": -0.263, "mean_absolute_difference_as_percent_of_the_mean_size": 11.3, "mean_absolute_difference_in_changes_between_members_as_percent_of_their_mean_size": 9.3}, "B2GP-PLYP-D3(BJ) against ωB97M-V": {"on_each_member's_sign": {"agree": 3, "disagree": 0}, "on_each_pair's_order": {"agree": 3, "disagree": 0}, "mean_difference": 0.03, "mean_absolute_difference_as_percent_of_the_mean_size": 3.0, "mean_absolute_difference_in_changes_between_members_as_percent_of_their_mean_size": 10.9}}}, {"quantity": "the threshold at 0 K of dissociative ionisation, in eV", "methods_and_checks": ["A threshold is the least energy that an electron has to bring for the parts at rest, with no barrier or resonance calculated, and a negative one means that the step gives out energy. Single points in PySCF, in a triple-zeta basis with diffuse functions (quadruple zeta for CCSD(T)), on ωB97X-D3(BJ) structures, with a shared spin–orbit shift and, unless the value is vertical, zero-point energy. A member may never have been made. Each ion has the lowest form that any start reached. Other isomers weren't searched for, and may lie lower. The check that follows covers only the members that are marked as within it. On 16 measured thresholds of dissociative ionisation (of halomethanes, three hydrides and three carbonyls), ωB97M-V is off by a mean of 0.25 eV (2.1%), which passes the limit of 3% that was set beforehand, as do its trends."], "members": [{"member": "e⁻ + SiH3(NiPr2) → SiH3⁺ + NiPr2 + 2 e⁻", "ωB97M-V": 11.76, "PBE0-D3(BJ)": 11.76, "r²SCAN-D4": 11.7, "B2GP-PLYP-D3(BJ)": 11.75, "CCSD(T)": 11.85}, {"member": "e⁻ + GeH3(NiPr2) → GeH3⁺ + NiPr2 + 2 e⁻", "ωB97M-V": 10.81, "PBE0-D3(BJ)": 10.8, "r²SCAN-D4": 10.77, "B2GP-PLYP-D3(BJ)": 10.9}, {"member": "e⁻ + SnH3(NiPr2) → SnH3⁺ + NiPr2 + 2 e⁻", "ωB97M-V": 10.06, "PBE0-D3(BJ)": 9.99, "r²SCAN-D4": 9.93, "B2GP-PLYP-D3(BJ)": 10.13}], "agreement": {"margin": 0.05, "all methods": {"on_each_member's_sign": {"agree": 3, "disagree": 0}, "on_each_pair's_order": {"agree": 3, "disagree": 0}}, "PBE0-D3(BJ) against ωB97M-V": {"on_each_member's_sign": {"agree": 3, "disagree": 0}, "on_each_pair's_order": {"agree": 3, "disagree": 0}, "mean_difference": -0.0267, "mean_absolute_difference_as_percent_of_the_mean_size": 0.2, "mean_absolute_difference_in_changes_between_members_as_percent_of_their_mean_size": 4.1}, "r²SCAN-D4 against ωB97M-V": {"on_each_member's_sign": {"agree": 3, "disagree": 0}, "on_each_pair's_order": {"agree": 3, "disagree": 0}, "mean_difference": -0.0767, "mean_absolute_difference_as_percent_of_the_mean_size": 0.7, "mean_absolute_difference_in_changes_between_members_as_percent_of_their_mean_size": 5.3}, "B2GP-PLYP-D3(BJ) against ωB97M-V": {"on_each_member's_sign": {"agree": 3, "disagree": 0}, "on_each_pair's_order": {"agree": 3, "disagree": 0}, "mean_difference": 0.05, "mean_absolute_difference_as_percent_of_the_mean_size": 0.5, "mean_absolute_difference_in_changes_between_members_as_percent_of_their_mean_size": 5.9}}}, {"quantity": "the threshold at 0 K of dissociative attachment, with the electron on what remains, in eV", "methods_and_checks": ["A threshold is the least energy that an electron has to bring for the parts at rest, with no barrier or resonance calculated, and a negative one means that the step gives out energy. Single points in PySCF, in a triple-zeta basis with diffuse functions (quadruple zeta for CCSD(T)), on ωB97X-D3(BJ) structures, with a shared spin–orbit shift and, unless the value is vertical, zero-point energy. A member may never have been made. Each ion has the lowest form that any start reached. Other isomers weren't searched for, and may lie lower. Thresholds of attachment aren't checked against measurements."], "members": [{"member": "e⁻ + SiH3(NiPr2) → SiH3⁻ + NiPr2", "ωB97M-V": 2.34, "PBE0-D3(BJ)": 2.23, "r²SCAN-D4": 2.09, "B2GP-PLYP-D3(BJ)": 2.49, "CCSD(T)": 2.38}, {"member": "e⁻ + GeH3(NiPr2) → GeH3⁻ + NiPr2", "ωB97M-V": 1.28, "PBE0-D3(BJ)": 1.21, "r²SCAN-D4": 1.04, "B2GP-PLYP-D3(BJ)": 1.48}, {"member": "e⁻ + SnH3(NiPr2) → SnH3⁻ + NiPr2", "ωB97M-V": 0.64, "PBE0-D3(BJ)": 0.53, "r²SCAN-D4": 0.34, "B2GP-PLYP-D3(BJ)": 0.75}], "agreement": {"margin": 0.05, "all methods": {"on_each_member's_sign": {"agree": 3, "disagree": 0}, "on_each_pair's_order": {"agree": 3, "disagree": 0}}, "PBE0-D3(BJ) against ωB97M-V": {"on_each_member's_sign": {"agree": 3, "disagree": 0}, "on_each_pair's_order": {"agree": 3, "disagree": 0}, "mean_difference": -0.0967, "mean_absolute_difference_as_percent_of_the_mean_size": 6.8, "mean_absolute_difference_in_changes_between_members_as_percent_of_their_mean_size": 2.4}, "r²SCAN-D4 against ωB97M-V": {"on_each_member's_sign": {"agree": 3, "disagree": 0}, "on_each_pair's_order": {"agree": 3, "disagree": 0}, "mean_difference": -0.263, "mean_absolute_difference_as_percent_of_the_mean_size": 18.5, "mean_absolute_difference_in_changes_between_members_as_percent_of_their_mean_size": 3.5}, "B2GP-PLYP-D3(BJ) against ωB97M-V": {"on_each_member's_sign": {"agree": 3, "disagree": 0}, "on_each_pair's_order": {"agree": 3, "disagree": 0}, "mean_difference": 0.153, "mean_absolute_difference_as_percent_of_the_mean_size": 10.8, "mean_absolute_difference_in_changes_between_members_as_percent_of_their_mean_size": 5.3}}}]}